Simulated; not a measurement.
{"formula": "Sr2Ti6O11N2", "space_group": "Cm", "property": "orbital make-up of the electronic states", "method": {"name": "r²SCAN, with Löwdin's projections of the states", "program": "our DFT code", "known_error": "In our tests on 61 crystals, our DFT code and VASP agreed within 0.05 eV on a centre and 1 point on a share nine times in ten, but another choice of orbitals often changes a share by 10 to 60% of itself, and typically moves a centre by 0.1 eV, or by 0.3 for an early metal's d and 0.7 for a metal's p."}, "notes": ["Our DFT code projects the states on free atoms' orbitals, made orthogonal by Löwdin's method, and our own script averages over energy, so counts and shares are approximate.", "A shell's centre is the mean energy of the middle 80% of its filled states, over all its element's atoms, and its marks are the means around their 10% and 90% points. Its count includes its share of the bonds, so a formally empty shell has one too.", "What a shell has below the lowest energy that is counted, as in the 2s bands of N, O and F, is left out, so its count can be short.", "Energies are from the valence-band top, and states are counted down to −12 eV. A shell may have gaps between its marks, so its centre is a mean and needn't be a level. Weight in a distant band can pull a mark far out, and the centre too.", "The shares of the highest filled and the lowest empty state are means over any states that are degenerate with them. Those within 0.3 eV can differ, since a flatter band nearby can outweigh that state.", "The rest of the states lies in shells that aren't named, such as most elements' outer s, or in no orbital, as between the atoms. Most metals' empty p shells aren't projected on, so their neighbours' counts and shares take in part of that weight.", "The empty d shell of Sr is projected on for the shares, and not for the counts.", "The d shell of Sr is wide enough to take in part of the neighbours' states, so its weight in the filled states can be too high.", "The remaining notes are on the crystal's structure and ground state.", "The gap in r²SCAN is typically 20 to 30% too narrow, by our tests."], "values": {"filled_shells": {"Ti 3d": {"electrons_per_atom": 2.0, "centre_eV": -3.31, "lower_mark_eV": -4.9, "upper_mark_eV": -1.1}, "O 2p": {"electrons_per_atom": 5.0, "centre_eV": -2.96, "lower_mark_eV": -4.8, "upper_mark_eV": -1.4}, "N 2p": {"electrons_per_atom": 4.1, "centre_eV": -1.35, "lower_mark_eV": -3.3, "upper_mark_eV": -0.2}}, "shares_within_0.3_eV_of_the_valence_band_top_percent": {"N 2p": 55, "O 2p": 27, "Ti 3d": 14, "Sr 4d": 2, "the rest": 3}, "shares_within_0.3_eV_of_the_conduction_band_bottom_percent": {"Ti 3d": 91, "O 2p": 6, "Sr 4d": 1, "the rest": 1}, "shares_of_the_highest_filled_state_percent": {"N 2p": 62, "O 2p": 26, "Ti 3d": 8, "Sr 4d": 1, "the rest": 3}, "shares_of_the_lowest_empty_state_percent": {"Ti 3d": 92, "O 2p": 6, "Sr 4d": 1, "the rest": 1}}, "structure": {"cell": {"a": 15.09, "b": 3.804, "c": 9.232, "beta": 97.84}, "sites": [["Sr", "2a", 0, 0, 0], ["Sr", "2a", 0.0973, 0, 0.5472], ["Ti", "2a", 0.306, 0, 0.9872], ["Ti", "2a", 0.3886, 0, 0.3228], ["Ti", "2a", 0.4341, 0, 0.6767], ["Ti", "2a", 0.6653, 0, 0.8557], ["Ti", "2a", 0.7186, 0, 0.2009], ["Ti", "2a", 0.7861, 0, 0.5291], ["O", "2a", 0.254, 0, 0.1914], ["O", "2a", 0.3078, 0, 0.5144], ["O", "2a", 0.3906, 0, 0.8605], ["O", "2a", 0.4324, 0, 0.154], ["O", "2a", 0.4827, 0, 0.468], ["O", "2a", 0.6211, 0, 0.0627], ["O", "2a", 0.6782, 0, 0.3776], ["O", "2a", 0.7126, 0, 0.6633], ["O", "2a", 0.7978, 0, 0.0189], ["O", "2a", 0.8502, 0, 0.3335], ["O", "2a", 0.9074, 0, 0.645], ["N", "2a", 0.1949, 0, 0.8733], ["N", "2a", 0.5496, 0, 0.7603]], "relaxed_in": "r²SCAN", "starting_structure": "a calculated one from the Materials Project"}, "ground_state": {"method": "r²SCAN", "program": "our DFT code", "energy_above_hull_meV_per_atom": 41, "magnetic_order": "none"}, "run_times": {"this_property": ["Our DFT code, r²SCAN single point with density of states, 2 runs (21 atoms, 147 k-points, 1,350-point k-mesh for the density of states): 2.0 to 2.2 min each on 16 vCPUs (AMD EPYC).", "Of these, the runs added for the analysis of the shells (methods run: r²SCAN) used 35 vCPU-minutes.", "Of these, the runs added for the analysis of the band edges (methods run: r²SCAN) used 33 vCPU-minutes.", "A calculation may also rest on runs that weren't added for it."]}}